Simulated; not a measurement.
{"formula": "Rb3Tl3PbCl8", "space_group": "R-3m", "property": "effective masses", "method": {"name": "r²SCAN+rVV10 without spin–orbit coupling or phonons, as the bare bands' conductivity masses, averaged over each edge's carriers at 300 K", "program": "The DFT code and BoltzTraP2 26.3.1"}, "notes": ["A carrier's mass is the harmonic mean over directions.", "The distance to the next band is the least at one k-point, among the states within 0.1 eV of the edge.", "Spin–orbit coupling on its heavy atoms can change the masses markedly.", "Coordinates of k are in the reciprocal axes of the conventional cell.", "The remaining notes are on the crystal's structure and ground state.", "Without spin–orbit coupling, the gap in r²SCAN+rVV10 of a halide of Tl or Pb is typically about 10% too narrow.", "With spin–orbit coupling a gap in r²SCAN+rVV10 is usually too narrow, so it needn't be nearer the real one than the gap without."], "caution": "Some of these results are doubtful; see the notes after them.", "values": {"electron_mass_mₑ": 0.58, "electron_masses_by_direction_mₑ": {"in the ab plane": 0.47, "along c": 1.1}, "electron_density_of_states_mass_mₑ": 0.6, "effective_density_of_conduction_states_at_300_K_per_cm3": 1.2e+19, "conduction_bottom_at": "zone-boundary point k = (0, 0, 1.5)", "distance_to_the_next_conduction_band_eV": 0.51, "hole_mass_mₑ": 10, "hole_masses_by_direction_mₑ": {"in the ab plane": 12, "along c": 8.3}, "hole_density_of_states_mass_mₑ": 17, "effective_density_of_valence_states_at_300_K_per_cm3": 1.8e+21, "valence_top_at": "zone-boundary point k = (0, 0, 1.5)", "distance_to_the_next_valence_band_eV": 0.0}, "structure": {"cell": {"a": 9.007, "c": 22.769}, "sites": [["Rb", "9d", 0.5, 0, 0.5], ["Tl", "9e", 0.5, 0, 0], ["Pb", "3a", 0, 0, 0], ["Cl", "6c", 0, 0, 0.2515], ["Cl", "18h", 0.1511, 0.8489, 0.0744]], "relaxed_in": "r²SCAN+rVV10", "starting_structure": "a calculated one from the Alexandria database"}, "ground_state": {"method": "r²SCAN+rVV10", "program": "dft", "energy_above_hull_meV_per_atom": 47, "magnetic_order": "none"}, "notes_on_the_results": {"on_the_method": {"known_error": "We have no test on bands as narrow as its holes', whose masses depend strongly on the functional, and whose real carriers often hop as small polarons."}}, "run_times": {"this_property": ["r²SCAN+rVV10 single point with band energies, 5 runs (15 atoms, 16 k-points): from 9 s (bands at 19 k-points) to 40 s (bands at 320 k-points) on 16 vCPUs (Intel Xeon), summing to 2.0 min.", "r²SCAN+rVV10 single point with band energies (15 atoms, 16 k-points, bands at 1 k-point): 10 s on 4 vCPUs (Intel Xeon).", "BoltzTraP2, band interpolation and Boltzmann transport (15 atoms, 5 bands, 284 irreducible k-points): 4 s on 4 vCPUs (AMD EPYC).", "Together these used 33 vCPU-minutes."]}}